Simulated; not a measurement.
{"formula": "Zn2P2O7", "space_group": "C2/m", "property": "Seebeck coefficient against doping and temperature", "of": {"carriers": "electrons"}, "method": {"name": "Boltzmann equation at a constant relaxation time, on r²SCAN's bands with spin–orbit coupling", "program": "The DFT code and BoltzTraP2 26.3.1"}, "notes": ["BoltzTraP2 interpolated the bands from 254 k-points that symmetry leaves distinct, and misses further points near the edges by about 1 meV.", "Each mass is that of one parabolic band with as many electrons and the same conductivity or Seebeck coefficient.", "The values without an axis are for grains of all orientations side by side. In so low a symmetry the axes are the conductivity's principal ones, which are found anew at each doping and temperature.", "While one sign of carrier conducts, the coefficient depends on how the relaxation time changes with energy, and not on its length. The second set of values has scattering in proportion to the density of states, which in doped crystals missed measurements by more, nearly always falling short, and sometimes had the wrong sign.", "The highest power factor is sought among the dopings of 10¹⁷ to 10²¹ per cm³ that give the coefficient the carriers' own sign, and leave the Fermi level within 0.5 eV of the gap.", "Doping only moves the Fermi level in the static crystal's bands, which is crude at 10²¹ per cm³. Phonon drag and polarons are left out, and whether the crystal can be so doped or so heated isn't calculated.", "The remaining notes are on the crystal's structure and ground state.", "A real form can lie above another if it is made at high pressure or temperature. DFT can also misrank two forms, as r²SCAN puts rutile above anatase, and hcp Co above bcc.", "The gap in r²SCAN is typically 20 to 30% too narrow, by our tests."], "caution": "Some of these results are doubtful; see the notes after them.", "values": {"net_doping_per_cm3": [1e+18, 1e+19, 1e+20, 1e+21], "seebeck_coefficient_microvolt_per_K": {"300 K": [-386, -197, -60, null], "600 K": [-476, -281, -112, null], "900 K": [-530, -333, -152, null]}, "seebeck_coefficient_with_scattering_by_density_of_states_microvolt_per_K": {"300 K": [-337, -155, -38, null], "600 K": [-427, -235, -77, null], "900 K": [-480, -284, -110, null]}, "seebeck_coefficient_by_axis_microvolt_per_K": {"best conducting": {"300 K": [-386, -197, -61, null], "600 K": [-477, -282, -112, null], "900 K": [-530, -334, -153, null]}, "second": {"300 K": [-386, -197, -60, null], "600 K": [-476, -281, -112, null], "900 K": [-530, -333, -152, null]}, "third": {"300 K": [-386, -196, -60, null], "600 K": [-475, -280, -111, null], "900 K": [-528, -332, -150, null]}}, "conductivity_over_relaxation_time_1e18_per_ohm_m_s": {"300 K": [0.064, 0.64, 6.1, null], "600 K": [0.062, 0.62, 6.0, null], "900 K": [0.061, 0.61, 5.9, null]}, "conductivity_over_relaxation_time_by_axis_1e18_per_ohm_m_s": {"best conducting": {"300 K": [0.068, 0.67, 6.5, null], "600 K": [0.066, 0.66, 6.4, null], "900 K": [0.065, 0.64, 6.3, null]}, "second": {"300 K": [0.067, 0.67, 6.4, null], "600 K": [0.065, 0.65, 6.3, null], "900 K": [0.064, 0.63, 6.2, null]}, "third": {"300 K": [0.058, 0.57, 5.4, null], "600 K": [0.056, 0.56, 5.3, null], "900 K": [0.054, 0.54, 5.2, null]}}, "fermi_level_above_the_conduction_band_bottom_eV": {"300 K": [-0.05, 0.02, 0.17, null], "600 K": [-0.16, -0.03, 0.16, null], "900 K": [-0.28, -0.1, 0.14, null]}, "conductivity_mass_in_electron_masses": {"300 K": [0.44, 0.44, 0.46, null], "600 K": [0.45, 0.45, 0.47, null], "900 K": [0.46, 0.46, 0.48, null]}, "seebeck_mass_in_electron_masses": {"300 K": [0.43, 0.43, 0.44, null], "600 K": [0.44, 0.44, 0.44, null], "900 K": [0.44, 0.44, 0.45, null]}, "highest_power_factor_over_relaxation_time_1e10_W_per_m_K2_s": {"300 K": 2.7, "600 K": 7.6, "900 K": 14}, "doping_at_that_power_factor_per_cm3": {"300 K": 3e+19, "600 K": 7e+19, "900 K": 1e+20}, "seebeck_coefficient_at_that_power_factor_microvolt_per_K": {"300 K": -129, "600 K": -133, "900 K": -134}, "gap_of_these_bands_eV": 4.56}, "structure": {"cell": {"a": 6.564, "b": 8.264, "c": 4.512, "beta": 104.86}, "sites": [["Zn", "4g", 0, 0.3094, 0], ["P", "4i", 0.2157, 0, 0.4071], ["O", "2c", 0, 0, 0.5], ["O", "4i", 0.382, 0, 0.7136], ["O", "8j", 0.2224, 0.153, 0.222]], "relaxed_in": "r²SCAN", "starting_structure": "a calculated one from the Materials Project"}, "ground_state": {"method": "r²SCAN", "program": "dft", "energy_above_hull_meV_per_atom": 10, "magnetic_order": "none"}, "notes_on_the_results": {"notes": ["The bands have a gap of 4.56 eV, against a gap of 4.56 eV without spin–orbit coupling.", "Within 0.3 eV of their bottom, the conduction bands have minima at Γ (one valley).", "A null Seebeck coefficient at one doping is where the Fermi level would lie over 0.5 eV beyond the gap, which wasn't calculated.", "The remaining notes are on the crystal's structure and ground state.", "The crystal lies 10 meV per atom above another structure of this formula, one from the Materials Project in space group Pbcm.", "Another structure of this formula, a measured one (COD 2310787) in space group C2/c, lies 7 meV per atom below the crystal."], "on_the_method": {"known_error": "In our only tests with gaps over 1 eV in r²SCAN, on three oxides and TiCoSb, whose gaps reach 2.2 eV, it fell short of all 14 measured coefficients, typically by a third."}}, "run_times": {"this_property": ["r²SCAN+SOC single point with band energies, 3 runs (11 atoms, 80 k-points): from 10 s (bands at 46 k-points) to 17 s (bands at 151 k-points) on 16 vCPUs (AMD EPYC), summing to 38 s.", "BoltzTraP2, band interpolation and Boltzmann transport (11 atoms, 6 bands, 254 irreducible k-points): 6 s on 4 vCPUs (Intel Xeon).", "BoltzTraP2, band interpolation and search for valleys (11 atoms, 6 bands, 254 irreducible k-points): 3 s on 4 vCPUs (Intel Xeon).", "Together these used 11 vCPU-minutes."]}}